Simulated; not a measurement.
{"material": "TaNiP", "space_group": "Pnma (62)", "method": "Plane-wave PAW DFT in our DFT code, on a perfect, fully ordered crystal, which may really be disordered, or stable only at another pressure or temperature. The main method, r²SCAN, relaxed it at 0 K within its space group, and searched its primitive cell for a lower electronic or magnetic state. Its Fermi surface is in r²SCAN, PBEsol, LAK (the meta-GGA of Lebeda, Aschebrock and Kümmel), HSE06 and r²SCAN with spin–orbit coupling, all from that structure and any moments, with no further search. Spin–orbit coupling is left out unless it's named. The interpolated bands were cut into sheets at a row of energies, for a thermal mean at 295 K, and Chambers's formula was summed over the electrons' semiclassical orbits on them, without magnetic breakdown. Except in any section on phonons, the scattering isn't calculated. Every state is assumed to have either the same mean free path λ or the same relaxation time, whose size then cancels from the weak-field Hall coefficient. In r²SCAN and PBEsol the sheets are the program's coarser ones, since the run with the usual ones failed. The Hall tensors for assumed scattering in r²SCAN and PBEsol, at 295 K, and any bands' parts of them, come instead from further runs, in which our own code summed the weak-field limit of Chambers's formula over the sheets' triangles, with no orbits. Those sheets were cut at the usual accuracy.", "definitions": "The Hall tensor R is that of E = (R B) × J, and is negative for electrons. Its mean is a third of its trace. The Hall density is 1/|eR|, from that mean, and counts the carriers only for a single round pocket. ρλ is the resistivity times an equal path, and its mean is that of the mean conductivity. The Hall mobility is the size of the mean R over the mean resistivity, so in an anisotropic metal it mixes directions. It's left out where the anisotropy is extreme, or puts it above the mobility for every choice of axes. The ballistic conductance is per area of the named plane. x lies along a, y in the plane of a and b, and z at right angles to both.", "tests": "Our tests, as shares of a Hall tensor's largest component (or of 0.5e-10 m³/C, if that is more), for assumed scattering: in the main method, finer meshes and sheets moved about 4,000 metals' tensors at 0 K by a median 0.3%, about one in 100 by over 10%, and the worst by 56%. Our own sum over the triangles stands in for the orbits where the usual sheets failed, where ρλ differs over tenfold between directions, or where the tensors at 0 and 295 K lie very far apart. In PBEsol, VASP with BoltzTraP2 repeated 131 cells of up to 8 atoms within a median 2.5% for equal paths and 5% for equal times, though a tenth were over about 20% off, and the worst 73%. The finer settings moved the mean transverse magnetoresistance at 100 T nm by a median 0.3% of itself and up to 20%, where it's over 0.001%. HSE06's k-mesh is twice as coarse as the others', and neither it nor the phonons' meshes were tested.", "lab_check": "Our Hall coefficients missed their lab check, which was fixed beforehand for equal paths. In 15 nonmagnetic compounds at room temperature, two of them silicides and none an aluminide, the main method's differed from the measured ones by a median 59%, with one sign wrong, and 5 of 14 elements' signs were wrong too. For equal times the compounds' differed by 57%, with no sign wrong. With the phonons' own scattering they differed by 39%, with no sign wrong, in the 14 that gave a value. Most of the measurements are of films or were read off figures, and three doubtful ones were left out. Other studies of three of our worst misses, which we looked for only afterwards, differ from those used by up to tenfold and lie nearer to ours, so these figures may overstate our errors up to twofold.", "series": ["Crystals in Pnma with 4 Ni, 4 P and 4 X in the primitive cell: Hall coefficients", "Crystals in Pnma with 4 P, 4 Ta and 4 X in the primitive cell: Hall coefficients", "Crystals in Pnma with 4 Ni, 4 Ta and 4 X in the primitive cell: Hall coefficients"], "doubts": ["Some of these results are doubtful; see the notes after them."], "with_the_phonons'_scattering": "Its phonons weren't calculated, so its stability is unchecked too.", "Hall_coefficient_at_295_K_for_assumed_scattering_1e-10_m3_C": {"r²SCAN": {"equal_mean_free_paths": {"field along a": 19.6, "field along b": 33.6, "field along c": -13.9, "mean": 13.1}, "equal_relaxation_times": {"field along a": 7.19, "field along b": 28.5, "field along c": -17.5, "mean": 6.05}}, "PBEsol": {"equal_mean_free_paths": {"field along a": 16.6, "field along b": 26.3, "field along c": -14.1, "mean": 9.58}, "equal_relaxation_times": {"field along a": 7.38, "field along b": 23.3, "field along c": -16.0, "mean": 4.88}}, "LAK": {"equal_mean_free_paths": {"field along a": 19.1, "field along b": 37.2, "field along c": -10.1, "mean": 15.4}, "equal_relaxation_times": {"field along a": 6.32, "field along b": 31.7, "field along c": -14.1, "mean": 7.97}}, "HSE06": {"equal_mean_free_paths": {"field along a": 25.9, "field along b": 43.5, "field along c": -18.6, "mean": 17.0}, "equal_relaxation_times": {"field along a": 9.11, "field along b": 37.3, "field along c": -25.1, "mean": 7.09}}, "r²SCAN with spin–orbit coupling": {"equal_mean_free_paths": {"field along a": 48.7, "field along b": 44.1, "field along c": -32.4, "mean": 20.2}, "equal_relaxation_times": {"field along a": 15.3, "field along b": 12.4, "field along c": -65.8, "mean": -12.7}}}, "its_mean_for_equal_paths": {"sign": "All 5 methods with a value have it positive, though they share that assumption.", "range_across_methods_1e-10_m3_C": 10.6, "as_percent_of_their_mean_size": 71.0, "equal_times_give_the_opposite_sign_in": ["r²SCAN with spin–orbit coupling"]}, "from_that_mean": {"r²SCAN": {"sign": "as of holes", "Hall_density_1e22_per_cm3": 0.476, "Hall_density_per_atom": 0.0607, "Hall_mobility_for_each_nm_of_path_cm2_V_s": 3.09}, "PBEsol": {"sign": "as of holes", "Hall_density_1e22_per_cm3": 0.652, "Hall_density_per_atom": 0.083, "Hall_mobility_for_each_nm_of_path_cm2_V_s": 2.38}, "LAK": {"sign": "as of holes", "Hall_density_1e22_per_cm3": 0.405, "Hall_density_per_atom": 0.0516, "Hall_mobility_for_each_nm_of_path_cm2_V_s": 3.67}, "HSE06": {"sign": "as of holes", "Hall_density_1e22_per_cm3": 0.368, "Hall_density_per_atom": 0.0469, "Hall_mobility_for_each_nm_of_path_cm2_V_s": 3.66}}, "by_band_in_r²SCAN_for_equal_paths": {"about": "The bands near the Fermi level, upwards in energy, but for those with next to no part. Two that a screw axis sticks together on a face of the zone count as one.", "bands": [{"percent_of_the_conductivity": 55.2, "part_of_the_mean_Hall_coefficient_1e-10_m3_C": 49.4}, {"percent_of_the_conductivity": 44.8, "part_of_the_mean_Hall_coefficient_1e-10_m3_C": -36.3}]}, "magnetoresistance": {"about": "The rise of the resistivity in a field, in % and to no finer than 0.001, for equal paths. It depends only on the field times the path. A mean is over fields and currents along x, y and z. These values have no lab check.", "transverse_mean": {"r²SCAN": {"100 T nm": 7.1, "1000 T nm": 190.0}, "PBEsol": {"100 T nm": 6.7, "1000 T nm": 190.0}, "LAK": {"100 T nm": 6.9, "1000 T nm": 190.0}, "HSE06": {"100 T nm": 7.8, "1000 T nm": 210.0}, "r²SCAN with spin–orbit coupling": {"100 T nm": 6.5, "1000 T nm": 200.0}}, "longitudinal_mean": {"r²SCAN": {"100 T nm": 3.9, "1000 T nm": 45.0}, "PBEsol": {"100 T nm": 3.7, "1000 T nm": 45.0}, "LAK": {"100 T nm": 3.8, "1000 T nm": 45.0}, "HSE06": {"100 T nm": 4.2, "1000 T nm": 45.0}, "r²SCAN with spin–orbit coupling": {"100 T nm": 2.0, "1000 T nm": 26.0}}, "in_r²SCAN_at_100_T_nm": {"field along x": {"current along x": 2.8, "current along y": 6.2, "current along z": 7.5}, "field along y": {"current along x": 7.0, "current along y": 4.1, "current along z": 5.8}, "field along z": {"current along x": 8.8, "current along y": 7.4, "current along z": 4.6}}}, "Fermi_surface": {"r²SCAN": {"rho_lambda_1e-16_ohm_m2": {"along a": 42.1, "along b": 43.7, "along c": 41.7, "mean": 42.5}, "mean_speed_1e5_m_s": 4.7, "ballistic_conductance_1e15_S_m2": {"(001)": 0.179, "(100)": 0.169, "(010)": 0.172, "(110)": 0.175, "(101)": 0.18, "(011)": 0.174, "(111)": 0.176}}, "PBEsol": {"rho_lambda_1e-16_ohm_m2": {"along a": 39.6, "along b": 42.6, "along c": 38.8, "mean": 40.3}, "mean_speed_1e5_m_s": 4.32, "ballistic_conductance_1e15_S_m2": {"(001)": 0.191, "(100)": 0.18, "(010)": 0.178, "(110)": 0.182, "(101)": 0.192, "(011)": 0.181, "(111)": 0.184}}, "LAK": {"rho_lambda_1e-16_ohm_m2": {"along a": 41.6, "along b": 42.9, "along c": 41.7, "mean": 42.1}, "mean_speed_1e5_m_s": 4.87, "ballistic_conductance_1e15_S_m2": {"(001)": 0.18, "(100)": 0.171, "(010)": 0.175, "(110)": 0.177, "(101)": 0.182, "(011)": 0.176, "(111)": 0.178}}, "HSE06": {"rho_lambda_1e-16_ohm_m2": {"along a": 46.5, "along b": 46.7, "along c": 45.8, "mean": 46.3}, "mean_speed_1e5_m_s": 6.02, "ballistic_conductance_1e15_S_m2": {"(001)": 0.164, "(100)": 0.154, "(010)": 0.16, "(110)": 0.162, "(101)": 0.164, "(011)": 0.16, "(111)": 0.162}}, "r²SCAN with spin–orbit coupling": {"rho_lambda_1e-16_ohm_m2": {"along a": 64.3, "along b": 64.3, "along c": 60.2, "mean": 62.9}, "mean_speed_1e5_m_s": 3.99, "ballistic_conductance_1e15_S_m2": {"(001)": 0.121, "(100)": 0.11, "(010)": 0.115, "(110)": 0.117, "(101)": 0.122, "(011)": 0.118, "(111)": 0.119}}}, "at_0_K": {"Hall_coefficient_1e-10_m3_C": {"r²SCAN": {"equal_mean_free_paths": {"field along a": 23.5, "field along b": 48.0, "field along c": -13.0, "mean": 19.5}, "equal_relaxation_times": {"field along a": 8.88, "field along b": 43.5, "field along c": -13.4, "mean": 13.0}}, "PBEsol": {"equal_mean_free_paths": {"field along a": 20.6, "field along b": 40.2, "field along c": -8.49, "mean": 17.4}, "equal_relaxation_times": {"field along a": 9.37, "field along b": 37.4, "field along c": -9.15, "mean": 12.5}}, "LAK": {"equal_mean_free_paths": {"field along a": 22.2, "field along b": 48.8, "field along c": -9.94, "mean": 20.4}, "equal_relaxation_times": {"field along a": 7.75, "field along b": 43.3, "field along c": -11.0, "mean": 13.4}}, "HSE06": {"equal_mean_free_paths": {"field along a": 28.8, "field along b": 59.5, "field along c": -15.0, "mean": 24.4}, "equal_relaxation_times": {"field along a": 10.6, "field along b": 54.5, "field along c": -19.2, "mean": 15.3}}, "r²SCAN with spin–orbit coupling": {"equal_mean_free_paths": {"field along a": 80.1, "field along b": 69.6, "field along c": -33.4, "mean": 38.8}, "equal_relaxation_times": {"field along a": 31.2, "field along b": 19.3, "field along c": -76.0, "mean": -8.52}}}, "largest_change_of_a_component_with_finer_meshes_and_sheets_in_r²SCAN": {"equal_mean_free_paths": {"1e-10_m3_C": 0.089, "percent_of_the_largest_component": 0.2}, "equal_relaxation_times": {"1e-10_m3_C": 0.086, "percent_of_the_largest_component": 0.2}}}, "copper_calculated_likewise": {"Hall_coefficient_at_295_K_1e-10_m3_C": {"with_the_phonons'_scattering": {"r²SCAN": -0.399, "PBEsol": -0.389, "RPBE": -0.477}, "equal_mean_free_paths": {"r²SCAN": -0.357, "PBEsol": -0.358, "LAK": -0.35, "HSE06": -0.375}, "equal_relaxation_times": {"r²SCAN": -0.452, "PBEsol": -0.453, "LAK": -0.444, "HSE06": -0.472}}, "transverse_magnetoresistance_at_100_T_nm_percent": {"r²SCAN": 0.027, "PBEsol": 0.027, "LAK": 0.027, "HSE06": 0.028}}, "structure_in_r²SCAN": {"conventional_cell": {"lengths_A": [6.0848, 3.5579, 7.0618], "angles_deg": [90.0, 90.0, 90.0]}, "primitive_vectors_A": [[6.0848, 0.0, 0.0], [0.0, 3.5579, 0.0], [0.0, 0.0, 7.0618]], "fractional_sites": [["Ta", 0.0211, 0.25, 0.1656], ["Ta", 0.4789, 0.75, 0.6656], ["Ta", 0.9789, 0.75, 0.8344], ["Ta", 0.5211, 0.25, 0.3344], ["Ni", 0.1512, 0.25, 0.5697], ["Ni", 0.3488, 0.75, 0.0697], ["Ni", 0.8488, 0.75, 0.4303], ["Ni", 0.6512, 0.25, 0.9303], ["P", 0.284, 0.25, 0.8776], ["P", 0.216, 0.75, 0.3776], ["P", 0.716, 0.75, 0.1224], ["P", 0.784, 0.25, 0.6224]]}, "notes_on_the_results": {"doubts": ["In r²SCAN its bands' parts of the mean Hall coefficient for equal paths nearly cancel, so unequal scattering could change even its sign."]}, "run_times": ["r²SCAN relaxation of the crystal, with a search for lower electronic states, in our DFT code (12 atoms): 146 s on 32 vCPUs (AMD EPYC).", "r²SCAN Fermi sheets at 295 K, with their orbits in a magnetic field, in our DFT code, in which at least one calculation stopped for want of memory: 212 s on 16 vCPUs (Intel Xeon).", "r²SCAN Fermi sheets at 295 K, with their orbits in a magnetic field, in our DFT code (12 atoms): 63 s on 16 vCPUs (Intel Xeon).", "r²SCAN Fermi sheets at 0 K, with their orbits in a magnetic field, in our DFT code, 2 runs (12 atoms): 37 to 185 s each on 16 vCPUs (AMD EPYC, Intel Xeon).", "PBEsol Fermi sheets at 295 K, with their orbits in a magnetic field, in our DFT code, in which at least one calculation stopped for want of memory: 107 s on 16 vCPUs (AMD EPYC).", "PBEsol Fermi sheets at 295 K, with their orbits in a magnetic field, in our DFT code (12 atoms): 149 s on 16 vCPUs (Intel Xeon).", "PBEsol Fermi sheets at 0 K, with their orbits in a magnetic field, in our DFT code (12 atoms): 28 s on 16 vCPUs (AMD EPYC).", "LAK Fermi sheets at 295 K, with their orbits in a magnetic field, in our DFT code (12 atoms): 242 s on 16 vCPUs (AMD EPYC).", "LAK Fermi sheets at 0 K, with their orbits in a magnetic field, in our DFT code (12 atoms): 64 s on 16 vCPUs (Intel Xeon).", "HSE06 Fermi sheets at 295 K, with their orbits in a magnetic field, in our DFT code (12 atoms): 377 s on 16 vCPUs (Intel Xeon).", "HSE06 Fermi sheets at 0 K, with their orbits in a magnetic field, in our DFT code (12 atoms): 153 s on 16 vCPUs (Intel Xeon).", "r²SCAN with spin–orbit coupling Fermi sheets at 295 K, with their orbits in a magnetic field, in our DFT code (12 atoms): 349 s on 16 vCPUs (Intel Xeon).", "r²SCAN with spin–orbit coupling Fermi sheets at 0 K, with their orbits in a magnetic field, in our DFT code (12 atoms): 287 s on 16 vCPUs (Intel Xeon).", "r²SCAN Fermi sheets at 295 K, for the sum over their triangles, in our DFT code (12 atoms): 276 s on 16 vCPUs (AMD EPYC).", "PBEsol Fermi sheets at 295 K, for the sum over their triangles, in our DFT code (12 atoms): 337 s on 16 vCPUs (AMD EPYC 9755)."]}